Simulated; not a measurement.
{"formula": "Pd6CuZn3", "space_group": "P2_1/m", "property": "Bader charges", "method": {"name": "r²SCAN, with Bader's analysis of the density", "program": "our DFT code", "known_error": "In our tests on over 100 crystals, our DFT code's and VASP's mean charges of an element differed by 0.01 e in the median, and by about 0.3 e at most, in perchlorates, where our DFT code's match a calculation with all the electrons."}, "notes": ["Sites are numbered by element in the order of the structure's list, and are given only where an element's atoms differ by 0.05 e or more.", "A Bader charge is not an oxidation state: in a salt it's usually smaller, and in an alloy it also counts how the atoms share the space.", "Our own script averages the atoms' charges, and gives any maximum of the density on a bond between two like atoms of a non-metal or metalloid to those atoms.", "Electrons between the atoms, as in an electride, count as an atom's unless the density has a maximum there."], "structure": {"cell": {"a": 7.448, "b": 4.283, "c": 9.127, "beta": 105.45}, "sites": [["Pd", "2e", 0.0388, 0.25, 0.4055], ["Pd", "2e", 0.2497, 0.25, 0.9952], ["Pd", "2e", 0.3507, 0.25, 0.301], ["Pd", "2e", 0.4308, 0.25, 0.6072], ["Pd", "2e", 0.6585, 0.25, 0.1982], ["Pd", "2e", 0.8599, 0.25, 0.809], ["Cu", "2e", 0.5512, 0.25, 0.9001], ["Zn", "2e", 0.1471, 0.25, 0.7042], ["Zn", "2e", 0.7357, 0.25, 0.5117], ["Zn", "2e", 0.9538, 0.25, 0.1027]], "relaxed_in": "r²SCAN", "starting_structure": "a calculated one from the Alexandria database"}, "values": {"mean_charges_e": {"Pd": -0.3, "Cu": 0.23, "Zn": 0.52}, "charges_of_unlike_sites_e": {"Pd1": -0.36, "Pd2": -0.32, "Pd3": -0.17, "Pd4": -0.29, "Pd5": -0.31, "Pd6": -0.34}, "mean_basin_volumes_Å3": {"Pd": 16.0, "Cu": 11.4, "Zn": 11.0}}, "ground_state": {"method": "r²SCAN", "program": "our DFT code", "energy_above_hull_meV_per_atom": 33, "magnetic_order": "none"}, "run_times": {"this_property": ["Our DFT code, r²SCAN single point with Bader charges (20 atoms, 320 k-points): 21 s on 16 vCPUs (AMD EPYC)."]}}